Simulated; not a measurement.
{"series": "Selective deposition: MoCl₅ [molybdenum pentachloride], after Hacac [acetylacetone (enol)], on two surfaces. The first is bare Mo(110), and the second is each member in turn", "what_changes": "the second surface", "about": "These values are gathered from the members' own records, and the series may have further members that aren't given here. A pair of members is compared in the methods that have both. The methods disagree on it if two put it in opposite orders, each by more than any stated margin, and it's otherwise too close to tell if one is within that margin. Signs are counted likewise. A percentage is null where the mean size is within the margin. Agreement between methods doesn't show that they're right.", "quantities": [{"quantity": "the inhibitor's binding energy on the first clean surface less that on the second, in eV, which is negative where the first binds it more strongly", "methods_and_checks": ["Plane-wave PAW DFT, on periodic slabs. Learned potentials quenched any glass and proposed the poses and paths, and r²SCAN+rVV10 refined the lowest, so it gives the structures, bond lengths and charges. The other functionals' energies are single points on those structures, with hybrids only where the slab has a gap. A lower pose or path may exist, and only a few sorts of first reaction were searched. This method's transition states missed our check against measurements: r²SCAN+rVV10 put 18 of 19, mostly of small molecules on silicon and metals, lower against the gas than experiments do, and was off by 0.38 eV on average (76% of their mean size, or 3.7 decades in a rate at 250 °C), and rev-vdW-DF2 by 0.30 eV (59%). A second check judged r²SCAN+rVV10's mean errors by pass marks that we fixed beforehand. Its measurements are mostly of small molecules, and its desorptions mostly of weakly bound ones, near 200 K. The 55 free-energy barriers to desorption from metals were 22% off, mostly too high, which passes, but is no better than guessing one value for all (rev-vdW-DF2 was 30% off, mostly too low, and misses). Without Au and Ag r²SCAN+rVV10's error is 32%, which would miss. The 31 on bare oxides and graphite were 18% off, which passes (rev-vdW-DF2 was 29% off, and misses). The 20 prefactors of desorption were 1.5 decades off, mostly too high, which only just passes, but is no better than guessing one value for all. The 16 free-energy barriers to a first reaction on metals were 26% off, mostly too low, which misses (rev-vdW-DF2 was 26% off, mostly too low, and misses). The 14 free-energy barriers to a layer's decomposition on metals were 51% off, mostly too high, which misses, and is no better than guessing one value for all (rev-vdW-DF2 was 50% off, and misses). The worst was four times too high, in a perfect layer that left its fragments no free site, and 3 more layers gave no value. The 10 chances that a precursor reacts at a collision were 4.2 decades off, too high in 8, which misses, and is no better than guessing one value for all (rev-vdW-DF2 was 4.0 decades off, too high in 8, and misses). About half of those references are our estimates from the dose that saturates a face, whereas the calculation is for its best site. The 12 chances that H₂ or CH₄ reacts at a collision with a metal were 1.6 decades off, too high in 12, which passes (rev-vdW-DF2 was 1.0 decades off, too high in 10, and passes). The 43 full layers' densities were 27% off, which misses. On metals the outcome was right for 42 of 43 molecules that react on heating, and 18 of 27 that leave whole, which misses. Another 5 of its slowest cases hadn't ended. No rate was checked for a precursor of Mo, Ru or Hf, on a native oxide, or for any precursor on a layer. These are calculated steps on ideal slabs, and no forecast of whether or where a film grows, even where the methods agree. A rule that we built on such steps called 22 of 50 published cases of selective deposition rightly (44%), where always saying “no selectivity” gets 25."], "members": [{"member": "amorphous SiO₂ with 4.1 OH per nm²", "r²SCAN+rVV10": -1.77, "rev-vdW-DF2": -1.48, "optB88-vdW": -1.11}, {"member": "amorphous Si₃N₄ with 4.3 NH₂ and 4.3 NH per nm²", "r²SCAN+rVV10": -2.21, "rev-vdW-DF2": -1.88, "optB88-vdW": -1.58}, {"member": "amorphous Ta₂O₅ with 4.7 OH per nm²", "r²SCAN+rVV10": -1.56, "rev-vdW-DF2": -1.37, "optB88-vdW": -0.97}, {"member": "amorphous TiO₂ with 4.1 OH per nm²", "r²SCAN+rVV10": -1.68, "rev-vdW-DF2": -1.59, "optB88-vdW": -1.24}, {"member": "hydroxylated monoclinic ZrO₂(-111), with 4.5 bridging OH per nm²", "r²SCAN+rVV10": -1.65, "rev-vdW-DF2": -1.53, "optB88-vdW": -1.21}, {"member": "methylated amorphous SiO₂ (a model of SiOCH), with 2.8 Si–CH₃ and 1.4 OH per nm²", "r²SCAN+rVV10": -2.08, "rev-vdW-DF2": -1.76, "optB88-vdW": -1.42}, {"member": "β-Si₃N₄(0001) with 6.0 OH and 6.0 NH per nm²", "r²SCAN+rVV10": -2.12, "rev-vdW-DF2": -1.85, "optB88-vdW": -1.53}]}]}